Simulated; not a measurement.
{"formula": "Sc2CoAs", "space_group": "Amm2", "property": "electric field gradients and quadrupole couplings", "method": {"name": "r²SCAN", "program": "dft", "known_error": "In our tests on 74 crystals, none a known magnet or with a U, 83 quadrupole couplings lay typically 10% from the measured ones, but small ones can be far off, and in four salts with nearly degenerate d orbitals Fe's Mössbauer splittings were mostly 1.6 to 3 times too large."}, "notes": ["The gradients are for atoms at rest. Vzz is the tensor's principal value of largest size. A coupling is the size of eQVzz/h, for the isotope's tabulated quadrupole moment Q (Stone, IAEA, INDC(NDS)-0833, 2021). A site's number counts its element's sites in the structure's order.", "The gradients are those of the magnetic state, whose order, uneven filling of the orbitals or slight distortion can give a site a gradient or an asymmetry that the structure's symmetry forbids. Where it makes a site's atoms differ, the largest is given. An NQR line leaves out the hyperfine field of that order, which would split it.", "The remaining notes are on the crystal's structure and ground state.", "r²SCAN puts the magnetic metals Cr, Fe and Co too low in energy beside many of their compounds, so one that has been made can seem unstable, most of all where that element is among its competing phases.", "r²SCAN can give a metal moments that are too large, or that the real one lacks, and can choose the wrong order."], "caution": "Some of these results are doubtful; see the notes after them.", "structure": {"cell": {"a": 3.938, "b": 3.612, "c": 9.953}, "sites": [["Sc", "2a", 0, 0, 0], ["Sc", "2b", 0.5, 0, 0.2877], ["Co", "2a", 0, 0, 0.731], ["As", "2b", 0.5, 0, 0.5718]], "relaxed_in": "r²SCAN", "starting_structure": "a calculated one from the Alexandria database"}, "values": {"sites": {"Sc1": {"Vzz_1e21_V_per_m2": -2.84, "asymmetry": 0.16, "isotope": "45Sc", "quadrupole_coupling_size_MHz": 15.1, "highest_NQR_line_MHz": 3.23}, "Sc2": {"Vzz_1e21_V_per_m2": 1.88, "asymmetry": 0.56, "isotope": "45Sc", "quadrupole_coupling_size_MHz": 9.98, "highest_NQR_line_MHz": 2.07}, "Co": {"Vzz_1e21_V_per_m2": 4.73, "asymmetry": 0.42, "isotope": "59Co", "quadrupole_coupling_size_MHz": 48.0, "highest_NQR_line_MHz": 10.1}, "As": {"Vzz_1e21_V_per_m2": -5.07, "asymmetry": 0.37, "Vzz_axis": "along b", "isotope": "75As", "quadrupole_coupling_size_MHz": 38.1, "highest_NQR_line_MHz": 19.5}}}, "ground_state": {"method": "r²SCAN", "program": "dft", "energy_above_hull_meV_per_atom": 89, "magnetic_order": "antiferromagnetic"}, "notes_on_the_results": {"notes": ["By Löwdin's projections, As's p orbital along the axis of Vzz holds 1.41 electrons, and the two across it 1.39 each on average. These counts move charge from anions to cations, so they compare only between sites with like neighbours, and to about 0.03 electron. In our tests an imbalance of under 0.2 electron followed the gradient poorly.", "At Sc1, Sc2 and Co, a coarser mesh of k-points may change the gradient by up to a quarter, or by 0.04 × 10²¹ V/m² where it is small."]}, "run_times": {"this_property": ["r²SCAN single point with electric field gradients, 2 runs (8 atoms, spin-polarised): 57 s (1,280 k-points) and 2.1 min (2,880 k-points) on 16 vCPUs (AMD EPYC).", "r²SCAN single point (8 atoms, 1,680 k-points, spin-polarised): 84 s on 16 vCPUs (AMD EPYC).", "Together these used 71 vCPU-minutes."]}}